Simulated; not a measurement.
{"formula": "Ce2Br2Cl3", "space_group": "C2/m", "property": "refractive index and optical absorption", "method": {"name": "r²SCAN+U by independent particles, moved to HSE06's gap, without excitons, local fields, phonons or spin–orbit coupling", "program": "dft", "known_error": "We have no test on magnets, and in our tests on 54 other crystals with direct gaps over 1.2 eV, it missed the refractive index measured below the gap by 3% on average."}, "notes": ["Spin–orbit coupling, which is left out, splits a partly filled f shell, and may change the gap and this spectrum markedly.", "The onsets share the error of HSE06's gap. We have no test on such magnets, and in our tests on 44 magnetic insulators of 3d metals HSE06 missed the measured gap by 0.7 eV on average.", "The remaining notes are on the crystal's structure and ground state.", "In our tests on UO₂, CeO₂ and CeF₃, the gap in r²SCAN+U was about 1 to 3 eV too narrow (against the measured gaps in Chen and Kaltsoyannis, J. Phys. Chem. C 126, 11426, 2022; Lukens et al., Chemical Science, 2023; and Itoh et al., Journal of Luminescence, 2009).", "r²SCAN+U can choose the wrong magnetic order, or give one to a crystal that really has none."], "caution": "Some of these results are doubtful; see the notes after them.", "values": {"refractive_index_at_long_wavelengths": 2.36, "electronic_permittivity": 5.59, "refractive_index_at_589_nm": 1.92, "refractive_index_at_589_nm_by_polarisation": {"at 55° from c": 1.49, "at 33° from a": 2.0, "nearly perpendicular to the ac plane": 2.21}, "birefringence_at_long_wavelengths": 0.856, "birefringence_at_589_nm": 0.724, "abbe_number": null, "onset_of_direct_absorption_at_1_per_μm_eV": 1.15, "onset_above_band_gap_eV": 0.05, "onset_of_direct_absorption_at_10_per_μm_eV": 1.15, "direct_absorption_at_589_nm_per_μm": 4.1, "efficiency_of_an_ideal_solar_cell_0.5_μm_thick_by_direct_absorption_percent": 26.1}, "structure": {"cell": {"a": 11.225, "b": 4.473, "c": 8.153, "beta": 111.09}, "sites": [["Ce", "4i", 0.3435, 0, 0.7819], ["Br", "4i", 0.3488, 0, 0.1859], ["Cl", "2a", 0, 0, 0], ["Cl", "4i", 0.1307, 0, 0.4376]], "relaxed_in": "r²SCAN+U (U = 1 eV on Ce)", "starting_structure": "a calculated one from the Alexandria database"}, "ground_state": {"method": "r²SCAN+U", "program": "dft", "energy_above_hull_meV_per_atom": 0, "magnetic_order": "antiferromagnetic"}, "notes_on_the_results": {"notes": ["Every transition is moved up by 0.70 eV, which makes the least direct gap 1.15 eV, as in HSE06. The band gap in HSE06 is 1.11 eV, and without phonons nothing is absorbed between the two.", "The transition across r²SCAN+U's least direct gap is weak: its Kane energy 2|p|²/m is 0.04 eV, as a mean over polarisations. No transition at that point up to 3.0 eV higher has a mean Kane energy of 1 eV. But absorption is strong just above that gap, so the transition across the least direct gap doesn't describe the edge.", "Some polarisation reaches 1 per μm at 1.15 eV, and at 1.57 eV all of them do, a spread of 0.42 eV. The first polarisation lies at 53° from a and the last at 25° from a, 78° apart.", "Up to 8 eV, the mean ε₂, smoothed by 0.1 eV, has peaks of 1.2 at 1.7 eV and 0.61 at 3.5 eV.", "Light of 589 nm lies above the direct gap, so the index there is the real part of a complex one, which we haven't tested and which can change fast with the wavelength. The mean index rises by 0.0417 from 656 to 486 nm, for an Abbe number of 22.1, which doesn't count, since the crystal absorbs at or near those wavelengths.", "Sunlight (AM1.5G) offers 44.1 mA/cm² above the band gap of 1.11 eV, of which a film 500 nm thick on a mirror, with no reflection at its front, absorbs 35.1. With only the radiative loss of a perfect absorber with that gap, a film's efficiency would be 26.1%. That is as uncertain as the absorption near the edge.", "The shift exceeds the gap that it corrects, so the strength of the absorption near the edge is uncertain. Where that absorption is strong, the index is uncertain too, even at long wavelengths. In a magnet one shift for all transitions is crude, and those within an ion's own shell, which colour many such crystals, are missing. r²SCAN+U misplaces the f levels of Ce, so the transitions from or to them are unreliable."]}, "run_times": {"this_property": ["HSE06 single point with band energies (14 atoms, 24 k-points, bands at 4 k-points, spin-polarised): 33 min on 16 vCPUs (Intel Xeon).", "r²SCAN+U single point with independent-particle optics, 2 runs (14 atoms, 120 k-points, spin-polarised): 7.7 min (1 k-point for the optics, 67 empty bands) and 46 min (117 empty bands, k·p interpolation between the k-points) on 16 vCPUs (Intel Xeon).", "Together these used 23 vCPU-hours."]}}